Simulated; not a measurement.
{"formula": "Ni(IO3)2·2H2O", "space_group": "Pbca", "property": "refractive index and optical absorption", "method": {"name": "r²SCAN+rVV10 by independent particles, moved to HSE06's gap, without excitons, local fields, phonons or spin–orbit coupling", "program": "dft", "known_error": "We have no test on magnets, and in our tests on 54 other crystals with direct gaps over 1.2 eV, it missed the refractive index measured below the gap by 3% on average."}, "notes": ["In a magnet one shift for all transitions is crude, and those within an ion's own shell, which colour many such crystals, are missing. Local fields would lower the index and the absorption most for light polarised perpendicular to its layers. In our tests on four layered semiconductors, that index less the one within the layers was 0.2 to 0.6 too high, so a large birefringence may be half the real one, and a small one many times too small or of the wrong sign. If p, d or f levels of I form a band edge, spin–orbit coupling mixes them, which can brighten a weak or forbidden transition, though not one that parity forbids, and can shrink the spread between polarisations.", "Spin–orbit coupling, which is left out, narrows the band gap by an estimated 0.08 eV, and may move the onsets by as much.", "The onsets share the error of HSE06's gap. In our tests on 44 magnetic insulators of 3d metals, HSE06 missed the measured gap, mostly an edge of absorption, by 0.7 eV on average, and was usually too wide.", "The remaining notes are on the crystal's structure and ground state.", "Without a U, the gap in r²SCAN+rVV10 of a compound with moments on an open d shell can be several times too narrow.", "r²SCAN+rVV10 can choose the wrong magnetic order, or give one to a crystal that really has none."], "values": {"refractive_index_at_long_wavelengths": 1.86, "electronic_permittivity": 3.46, "refractive_index_at_589_nm": 1.9, "refractive_index_at_589_nm_by_polarisation": {"along a": 1.85, "along b": 1.92, "along c": 1.93}, "birefringence_at_long_wavelengths": 0.082, "birefringence_at_589_nm": 0.087, "abbe_number": 30, "onset_of_direct_absorption_at_1_per_μm_eV": 4.25, "onset_above_band_gap_eV": 0.43, "onset_of_direct_absorption_at_10_per_μm_eV": 5.15, "direct_absorption_at_589_nm_per_μm": 0, "efficiency_of_an_ideal_solar_cell_0.5_μm_thick_by_direct_absorption_percent": 0.0}, "structure": {"cell": {"a": 6.508, "b": 9.049, "c": 11.988}, "sites": [["Ni", "4a", 0, 0, 0], ["H", "8c", 0.2491, 0.1053, 0.145], ["H", "8c", 0.2257, 0.0669, 0.6474], ["I", "8c", 0.2149, 0.7252, 0.8649], ["O", "8c", 0.0527, 0.2104, 0.9492], ["O", "8c", 0.1725, 0.2222, 0.7266], ["O", "8c", 0.1758, 0.5761, 0.3719], ["O", "8c", 0.2587, 0.0182, 0.0971]], "relaxed_in": "r²SCAN+rVV10", "starting_structure": "a calculated one from the Materials Project"}, "ground_state": {"method": "r²SCAN+rVV10", "program": "dft", "energy_above_hull_meV_per_atom": 0, "magnetic_order": "antiferromagnetic"}, "notes_on_the_results": {"notes": ["Every transition is moved up by 1.50 eV, which makes the least direct gap 3.82 eV, as in HSE06. That is also its band gap.", "The transition across r²SCAN+rVV10's least direct gap, at Γ, is forbidden or nearly so: its Kane energy 2|p|²/m is under 0.01 eV. The first transition at that point whose mean Kane energy is 1 eV or more lies 1.43 eV higher.", "Direct absorption that is under 1 per μm, but can still matter in a thick piece, begins at the least direct gap of 3.82 eV.", "Some polarisation reaches 1 per μm at 4.20 eV, and at 4.38 eV all of them do, a spread of 0.18 eV. By axis, it is first reached at 4.38 eV along a, 4.20 eV along b and 4.33 eV along c.", "Up to 11 eV, the mean ε₂, smoothed by 0.1 eV, has peaks of 4.2 at 7.2 eV and 3.0 at 10.0 eV."]}, "run_times": {"this_property": ["HSE06 single point with band energies (60 atoms, 18 k-points, bands at 6 k-points, spin-polarised): 1.7 min on 32 vCPUs (AMD EPYC).", "r²SCAN+rVV10 single point with independent-particle optics (60 atoms, 60 k-points, 30-point k-mesh for the optics, 388 bands, k·p interpolation between the k-points, spin-polarised): 3.4 min on 16 vCPUs (AMD EPYC).", "r²SCAN+rVV10 single point with independent-particle optics (60 atoms, 60 k-points, 1 k-point for the optics, 101 empty bands, spin-polarised): 5.3 min on 16 vCPUs (Intel Xeon).", "Together these used 3.3 vCPU-hours."]}}